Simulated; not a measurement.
{"subject": "A step of wet etching: the Ge–H bond of Ge(SiH₃)F₂–H, attacked in water by HO₂⁻, as an oxidant, with 3 further water molecules", "context": "The cluster is a free molecule that stands for one site of SiGe, with no lattice to hold it. The etchant is met in the SC-1 clean. Clusters and etchants are crossed systematically, so this needn't be a workable etch, and one step's rate isn't a film's etch rate.", "cluster_smiles": "[F][Ge:1]([F])([SiH3])[H:2]", "etchant_smiles": "[O-:3][OH:4]", "numbered_atoms": "1 is the centre, 2 leaves it, and 3 or an atom like it attacks, and parts from 4. Protons on N, O, S and halogens are free to move, so the names are of the starting forms.", "total_charge": -1, "method": {"search": "A learned potential (OrbMol-v2), with a correction for the solvent that we fitted to DFT, searched at random for the complexes, intermediates and saddles, with protons passing directly or by way of the other molecules. It kept only paths on which the named etchant breaks the named bond, though a water may bind the centre too, and which leave the cluster's other bonds whole. So an attack by another of the molecules, on another bond or on a capping group may be faster. Most of that search ran on a quicker network that we taught to copy the potential, which then refined the lowest. All structures are closed shells, so no path by way of radicals, or of the solid's own electrons and holes, was searched.", "structures_and_vibrations": "B3LYP-D4 in PySCF, in a C-PCM continuum of water with SMD's radii (but at least 2 Å for metals), then converged the lowest candidates, followed each saddle downhill to both its ends by relaxations in short steps, and gave the vibrations, by differences of its forces. Its basis is def2-SVP on H to F, and def2-TZVP on heavier atoms without the main groups' f functions, with diffuse functions on N, chalcogens and halogens. Every structure, vibration and energy here is from DFT or beyond. ", "energies": "Final energies are single points by PySCF, in the def2-TZVPD basis with density fitting, in SMD's continuum of water at 25 °C, with SMD18's radii for Br and I and at least 2 Å for each metal. Elements past Kr have def2's scalar-relativistic core potentials, and there is no other relativity, no spin–orbit coupling and no counterpoise correction. The second continuum is C-PCM, with 1.2 times the van der Waals radii (1.32 Å for H, and at least 2.4 Å for metals) and no surface tensions. The values in a vacuum are on the same structures. There most ions with two or more negative charges don't bind their last electrons, which only the basis holds in. CCSD(T) is a composite estimate of its basis limit in a vacuum, with ωB97M-V's solvation energy added: Hartree–Fock in quadruple zeta, MP2's correlation extrapolated from triple and quadruple zeta (both by PySCF), and Psi4's DLPNO-CCSD(T) less its local MP2 in triple zeta, with its normal cut-offs, but for a tight one on pairs and looser ones on triples. The bases are jun-cc-pV(n+d)Z for H, B to F and Al to Cl, cc-pwCVnZ for the d block, and aug-cc-pwCVnZ less its highest diffuse shell for the heavier p block, with core potentials from Cu on. The d block's outer cores and the heavier p block's d shells are correlated, and other cores are frozen. On 14 small reactions of ours, the local approximation was 0.014 eV (0.6% of their mean size) from canonical CCSD(T) on average, and at most 0.04 eV (3%), and bound every complex a little too weakly.", "charges_and_bond_orders": "Charges, Wiberg's bond orders (both in intrinsic atomic orbitals) and frontier levels are ωB97M-V's in SMD. Atoms are numbered by their lines in that point's own structure, and angles are in degrees.", "free_energies": "A free energy adds to each method's energy the zero-point and thermal terms of a rigid rotor and harmonic oscillator, with Grimme's free-rotor entropy for soft modes, at 1 mol/L. Each state is the lowest arrangement that was found for it, with no symmetry number or entropy of conformers, so values are for one bond. Changes of conformer and of hydrogen bonds, the moves of protons away from an intermediate's centre or within the reactants' and products' complexes, and a metal's uptake of water are all taken to be fast.", "barriers_and_rates": "The barrier is the largest rise in free energy along the path, from the separate reactants, their complex, or any intermediate that is reached before that rise's top. B3LYP-D4, with estimated thermal terms, judges which minima off the path are so reached. But where such a minimum seemed deep enough to raise the barrier, and its way in lay within about 30 kJ/mol of that top, ωB97M-V at 25 °C settles it for all methods. Every method's barrier is along the path that is lowest by ωB97M-V, which needn't be its own lowest. Rates are Eyring's, with no tunnelling or recrossing. The continuum is that of pure water at 25 °C at every temperature, which is a rough stand-in for a hot or concentrated bath, and its own entropy is counted in the energy. Bringing molecules together costs a gas's entropy here, so a barrier from the separate reactants probably grows too fast with temperature, by roughly 15 kJ/mol in 100 K, and these rates give no reliable activation energy."}, "known_errors": "These calculations missed their check against measurements, in every method. On 31 measured rates of molecules in water, ωB97M-V's barriers are 13 kJ/mol (17%) off on average, which is over a hundredfold in rate. It orders 49 of 53 clearly different pairs of molecules' rates rightly, but its differences are about as far off as the measured ones are large. Against 19 etch rates of Si, Ge and their compounds, each taken as one site's barrier, it's 27 kJ/mol (30%) off, and orders only 16 of 21 clear pairs rightly, so it doesn't predict selectivities. Its 22 activation energies are 30 kJ/mol (51%) too low on average. No molecule tested an oxidation, fluoride's attack on Si, or any bond of Si or Ge but Si–O, and nothing tested HfO₂, ZrO₂, a low-k film or any III–V compound but AlN. For bonds of Ge, ωB97M-V rightly makes SiGe slower than Si in TMAH, but with a barrier 40 kJ/mol (46%) too high. That of Ge in H₂O₂ is 57 (83%) too high, which wrongly makes it slower than Si there, though it really etches far faster. In our oxidations by peroxides, ωB97M-V is on average 14 kJ/mol (about 12% of the barrier) above CCSD(T) at 100 highest saddles whose O–O is over 1.7 Å, by up to 49, but on average level with it at 292 shorter ones. So a barrier with a long O–O is probably too high, and its choice between two mechanisms with unlike O–O lengths is unreliable. The products' complex is the lowest oxidised form that was found, which may lie further steps beyond the last saddle. In our own tests, three new searches in place of the one, with an earlier and less thorough way of following them up, moved 102 barriers by 4 kJ/mol (6%) on average, 13 of them by over 10, and by at most 26. Converging and vibrating the structures again in a triple-zeta basis on every atom moved 21 smaller cases' barriers by 1.2 kJ/mol (1.4%) on average, and by at most 4. The forces leave out the grid's response. Adding it, on a finer grid, moved 34 structures' free energies by 0.3 kJ/mol on average (0.4% of a typical barrier), and by at most 3.", "separate_reactants": {"about": "The zero of every level is the cluster alone at 1 mol/L, and the etchant together with its waters at 1 mol/L, each in the continuum. The etchant's waters are arranged as in a further search, for forms with fewer hydrogen bonds, whose softer vibrations lower the free energy. ", "cluster": {"centre": "Ge2", "centre's_charge": 1.15, "centre's_neighbours": [{"atoms": "Ge2–H5", "group": "H, which leaves", "length_ang": 1.532, "bond_order": 0.91, "charge": -0.08}, {"atoms": "Ge2–F1", "group": "F", "length_ang": 1.792, "bond_order": 0.61, "charge": -0.59, "hydrogen_bonds_accepted": 0, "angle_from_the_leaving_atom": 105}, {"atoms": "Ge2–F3", "group": "F", "length_ang": 1.792, "bond_order": 0.61, "charge": -0.59, "hydrogen_bonds_accepted": 0, "angle_from_the_leaving_atom": 105}, {"atoms": "Ge2–Si4", "group": "SiH₃", "length_ang": 2.399, "bond_order": 0.94, "charge": 0.45, "angle_from_the_leaving_atom": 128}], "highest_filled_eV": -10.631, "lowest_empty_eV": 1.048}, "etchant_with_its_waters": {"molecules": "HO₂⁻ + 3 H₂O", "highest_filled_eV": -8.871, "imaginary_modes_counted_as_real_per_cm": ["54i"]}}, "mechanism": "oxidation in several steps", "lowest_path_found": [{"point": "the reactants' complex", "molecules": "GeSiH₄F₂ + HO₂⁻ + 3 H₂O", "free_energy_at_25_C_kJ_per_mol": {"ωB97M-V": 23.8, "PBE0-D3(BJ)": 29.9, "r²SCAN-D4": 22.5, "LC-ωPBE-D3(BJ)": 29.9, "ωB97M-V in C-PCM": 14.0}, "energy_without_thermal_terms_by_ωB97M-V_kJ_per_mol": -41.6, "centre": "Ge2", "centre's_charge": 1.09, "centre's_neighbours": [{"atoms": "Ge2–H5", "group": "H, which leaves", "length_ang": 1.524, "bond_order": 0.91, "charge": -0.1}, {"atoms": "Ge2–F1", "group": "F", "length_ang": 1.824, "bond_order": 0.56, "charge": -0.62, "hydrogen_bonds_accepted": 0, "angle_from_the_leaving_atom": 101}, {"atoms": "Ge2–F3", "group": "F", "length_ang": 1.819, "bond_order": 0.56, "charge": -0.62, "hydrogen_bonds_accepted": 0, "angle_from_the_leaving_atom": 102}, {"atoms": "Ge2–Si4", "group": "SiH₃", "length_ang": 2.379, "bond_order": 0.94, "charge": 0.46, "angle_from_the_leaving_atom": 139}]}, {"point": "held point 1", "what": "No lower saddle was found for this part, in which Ge2–O6 forms. In its place this is the structure relaxed with Ge2–O7 held apart, from which DFT falls to this part's other end when it's let go. But that descent doesn't close the held bond, and stops with those atoms still 2.88 Å apart.", "force_left_on_that_bond_eV_per_ang": 0.12, "free_energy_at_25_C_kJ_per_mol": {"ωB97M-V": 25.6, "PBE0-D3(BJ)": 30.0, "r²SCAN-D4": 23.9, "LC-ωPBE-D3(BJ)": 30.9, "ωB97M-V in C-PCM": 25.4}, "energy_without_thermal_terms_by_ωB97M-V_kJ_per_mol": -32.1, "centre": "Ge2", "centre's_charge": 1.11, "centre's_neighbours": [{"atoms": "Ge2–H5", "group": "H, which leaves", "length_ang": 1.528, "bond_order": 0.91, "charge": -0.08}, {"atoms": "Ge2–F1", "group": "F", "length_ang": 1.804, "bond_order": 0.59, "charge": -0.6, "hydrogen_bonds_accepted": 0, "angle_from_the_leaving_atom": 103}, {"atoms": "Ge2–F3", "group": "F", "length_ang": 1.801, "bond_order": 0.6, "charge": -0.58, "hydrogen_bonds_accepted": 1, "angle_from_the_leaving_atom": 105}, {"atoms": "Ge2–Si4", "group": "SiH₃", "length_ang": 2.394, "bond_order": 0.94, "charge": 0.46, "angle_from_the_leaving_atom": 132}, {"atoms": "Ge2–O7", "group": "OH(O)", "length_ang": 4.256, "bond_order": 0, "charge": -0.5, "hydrogen_bonds_accepted": 0, "angle_from_the_leaving_atom": 77}], "other_imaginary_modes_counted_as_real_per_cm": ["23i"]}, {"point": "intermediate 1", "what": "an adduct", "molecules": "GeSiH₅O₂F₂⁻ + 3 H₂O", "free_energy_at_25_C_kJ_per_mol": {"ωB97M-V": -18.8, "PBE0-D3(BJ)": -12.8, "r²SCAN-D4": -21.0, "LC-ωPBE-D3(BJ)": -11.8, "ωB97M-V in C-PCM": -30.8}, "energy_without_thermal_terms_by_ωB97M-V_kJ_per_mol": -96.1, "centre": "Ge2", "centre's_charge": 1.06, "centre's_neighbours": [{"atoms": "Ge2–H5", "group": "H, which leaves", "length_ang": 1.532, "bond_order": 0.91, "charge": -0.11}, {"atoms": "Ge2–F1", "group": "F", "length_ang": 1.911, "bond_order": 0.44, "charge": -0.69, "hydrogen_bonds_accepted": 0, "angle_from_the_leaving_atom": 92}, {"atoms": "Ge2–F3", "group": "F", "length_ang": 2.035, "bond_order": 0.33, "charge": -0.67, "hydrogen_bonds_accepted": 1, "angle_from_the_leaving_atom": 86}, {"atoms": "Ge2–Si4", "group": "SiH₃", "length_ang": 2.383, "bond_order": 0.94, "charge": 0.42, "angle_from_the_leaving_atom": 135}, {"atoms": "Ge2–O6", "group": "O(O)", "length_ang": 1.867, "bond_order": 0.65, "charge": -0.5, "hydrogen_bonds_accepted": 1, "angle_from_the_leaving_atom": 109}]}, {"point": "saddle 1", "what": "Between the two ends of its descents, H5–O7 forms, Ge2–H5 breaks and O6–O7 breaks.", "unstable_mode_per_cm": "858i", "that_mode_mostly_changes": ["O6–O7", "Ge2–H5"], "free_energy_at_25_C_kJ_per_mol": {"ωB97M-V": 96.3, "PBE0-D3(BJ)": 79.5, "r²SCAN-D4": 41.8, "LC-ωPBE-D3(BJ)": 123.2, "ωB97M-V in C-PCM": 87.8}, "energy_without_thermal_terms_by_ωB97M-V_kJ_per_mol": 29.8, "centre": "Ge2", "centre's_charge": 1.2, "centre's_neighbours": [{"atoms": "Ge2–H5", "group": "H, which leaves", "length_ang": 1.673, "bond_order": 0.54, "charge": -0.04}, {"atoms": "Ge2–F1", "group": "F", "length_ang": 1.851, "bond_order": 0.51, "charge": -0.59, "hydrogen_bonds_accepted": 2, "angle_from_the_leaving_atom": 141}, {"atoms": "Ge2–F3", "group": "F", "length_ang": 1.825, "bond_order": 0.55, "charge": -0.62, "hydrogen_bonds_accepted": 0, "angle_from_the_leaving_atom": 92}, {"atoms": "Ge2–Si4", "group": "SiH₃", "length_ang": 2.4, "bond_order": 0.91, "charge": 0.41, "angle_from_the_leaving_atom": 114}, {"atoms": "Ge2–O6", "group": "O(O)", "length_ang": 1.855, "bond_order": 0.68, "charge": -0.56, "hydrogen_bonds_accepted": 0, "angle_from_the_leaving_atom": 54}], "other_changing_bonds": [{"atoms": "O6–O7", "length_ang": 1.769, "bond_order": 0.62}]}, {"point": "the products' complex", "molecules": "GeSiH₅O₂F₂⁻ + 3 H₂O", "free_energy_at_25_C_kJ_per_mol": {"ωB97M-V": -419.7, "PBE0-D3(BJ)": -410.1, "r²SCAN-D4": -419.7, "LC-ωPBE-D3(BJ)": -415.0, "ωB97M-V in C-PCM": -429.2}, "energy_without_thermal_terms_by_ωB97M-V_kJ_per_mol": -504.9, "centre": "Ge2", "centre's_charge": 1.38, "centre's_neighbours": [{"atoms": "Ge2–H5", "group": "H(O), which leaves", "length_ang": 2.322, "bond_order": 0, "charge": 0.4}, {"atoms": "Ge2–F1", "group": "F", "length_ang": 1.919, "bond_order": 0.42, "charge": -0.64, "hydrogen_bonds_accepted": 1}, {"atoms": "Ge2–F3", "group": "F", "length_ang": 1.912, "bond_order": 0.44, "charge": -0.68, "hydrogen_bonds_accepted": 0}, {"atoms": "Ge2–Si4", "group": "SiH₃", "length_ang": 2.389, "bond_order": 0.91, "charge": 0.41}, {"atoms": "Ge2–O6", "group": "OH", "length_ang": 1.824, "bond_order": 0.7, "charge": -0.85, "hydrogen_bonds_accepted": 1}, {"atoms": "Ge2–O8", "group": "OH", "length_ang": 1.826, "bond_order": 0.69, "charge": -0.85, "hydrogen_bonds_accepted": 1}]}], "barrier": {"at_25_C_kJ_per_mol": {"ωB97M-V": 125.9, "PBE0-D3(BJ)": 103.8, "r²SCAN-D4": 73.5, "LC-ωPBE-D3(BJ)": 147.6, "ωB97M-V in C-PCM": 127.1}, "range_over_the_methods_kJ_per_mol": 74.1, "that_range_as_percent_of_ωB97M-V's_barrier": 59, "by_ωB97M-V_it_runs": "from intermediate 2, a side well that is reached more easily than that top, to saddle 1", "its_parts_by_ωB97M-V_kJ_per_mol": {"energy_in_a_vacuum": 150.5, "the_continuum": -8.4, "zero_point_energy": -14.1, "thermal_enthalpy": 1.7, "minus_T_times_entropy": -3.8}, "the_same_rise_by_the_structures'_B3LYP-D4_kJ_per_mol": 102.7}, "rates": [{"celsius": 25, "barrier_by_ωB97M-V_kJ_per_mol": 125.9, "log10_of_the_rate_per_second_with_1_mol_per_L_of_etchant": {"ωB97M-V": -9.3, "PBE0-D3(BJ)": -5.4, "r²SCAN-D4": -0.1, "LC-ωPBE-D3(BJ)": -13.1, "ωB97M-V in C-PCM": -9.5}, "log10_of_the_dilute_rate_constant_from_the_separate_reactants_by_ωB97M-V_L_per_mol_s": -4.1}, {"celsius": 80, "barrier_by_ωB97M-V_kJ_per_mol": 125.3, "log10_of_the_rate_per_second_with_1_mol_per_L_of_etchant": {"ωB97M-V": -5.7, "PBE0-D3(BJ)": -2.4, "r²SCAN-D4": 2.1, "LC-ωPBE-D3(BJ)": -8.9, "ωB97M-V in C-PCM": -5.8}}], "another_path": {"mechanism": "oxidation in several steps", "points": ["the reactants' complex", {"point": "saddle 2", "what": "Between the two ends of its descents, Ge2–O8 forms, H16 moves from O10 to O6 and H19 moves from O8 to O10.", "unstable_mode_per_cm": "455i", "that_mode_mostly_changes": ["O10–H16", "O6–H16"], "free_energy_at_25_C_kJ_per_mol": {"ωB97M-V": 33.0, "PBE0-D3(BJ)": 31.7, "r²SCAN-D4": 23.1, "LC-ωPBE-D3(BJ)": 34.0, "ωB97M-V in C-PCM": 21.7}, "energy_without_thermal_terms_by_ωB97M-V_kJ_per_mol": -26.9, "centre": "Ge2", "centre's_charge": 1.1, "centre's_neighbours": [{"atoms": "Ge2–H5", "group": "H, which leaves", "length_ang": 1.526, "bond_order": 0.9, "charge": -0.11}, {"atoms": "Ge2–F1", "group": "F", "length_ang": 1.808, "bond_order": 0.58, "charge": -0.61, "hydrogen_bonds_accepted": 0, "angle_from_the_leaving_atom": 110}, {"atoms": "Ge2–F3", "group": "F", "length_ang": 1.884, "bond_order": 0.48, "charge": -0.67, "hydrogen_bonds_accepted": 0, "angle_from_the_leaving_atom": 95}, {"atoms": "Ge2–Si4", "group": "SiH₃", "length_ang": 2.384, "bond_order": 0.94, "charge": 0.42, "angle_from_the_leaving_atom": 135}, {"atoms": "Ge2–O8", "group": "OH₂", "length_ang": 2.193, "bond_order": 0.31, "charge": -0.77, "hydrogen_bonds_accepted": 0, "angle_from_the_leaving_atom": 84}], "other_changing_bonds": [{"atoms": "O6–H16", "length_ang": 1.148, "bond_order": 0.49}, {"atoms": "O8–H19", "length_ang": 1.078, "bond_order": 0.57}, {"atoms": "O10–H16", "length_ang": 1.287, "bond_order": 0.37}, {"atoms": "O10–H19", "length_ang": 1.402, "bond_order": 0.28}]}, {"point": "intermediate 2", "what": "an adduct", "molecules": "GeSiH₅OF₂⁻ + H₂O₂ + 2 H₂O", "free_energy_at_25_C_kJ_per_mol": {"ωB97M-V": -29.6, "PBE0-D3(BJ)": -24.3, "r²SCAN-D4": -31.7, "LC-ωPBE-D3(BJ)": -24.5, "ωB97M-V in C-PCM": -39.3}, "energy_without_thermal_terms_by_ωB97M-V_kJ_per_mol": -112.3, "centre": "Ge2", "centre's_charge": 1.06, "centre's_neighbours": [{"atoms": "Ge2–H5", "group": "H, which leaves", "length_ang": 1.534, "bond_order": 0.9, "charge": -0.12}, {"atoms": "Ge2–F1", "group": "F", "length_ang": 1.963, "bond_order": 0.4, "charge": -0.66, "hydrogen_bonds_accepted": 1, "angle_from_the_leaving_atom": 90}, {"atoms": "Ge2–F3", "group": "F", "length_ang": 1.967, "bond_order": 0.39, "charge": -0.65, "hydrogen_bonds_accepted": 1, "angle_from_the_leaving_atom": 89}, {"atoms": "Ge2–Si4", "group": "SiH₃", "length_ang": 2.388, "bond_order": 0.94, "charge": 0.42, "angle_from_the_leaving_atom": 128}, {"atoms": "Ge2–O8", "group": "OH", "length_ang": 1.842, "bond_order": 0.68, "charge": -0.84, "hydrogen_bonds_accepted": 1, "angle_from_the_leaving_atom": 116}]}, {"point": "saddle 3", "what": "Between the two ends of its descents, H5–O7 forms, Ge2–H5 breaks and O6–O7 breaks.", "unstable_mode_per_cm": "887i", "that_mode_mostly_changes": ["H5–O7", "Ge2–H5"], "free_energy_at_25_C_kJ_per_mol": {"ωB97M-V": 114.9, "PBE0-D3(BJ)": 83.3, "r²SCAN-D4": 35.0, "LC-ωPBE-D3(BJ)": 142.6, "ωB97M-V in C-PCM": 107.7}, "energy_without_thermal_terms_by_ωB97M-V_kJ_per_mol": 49.6, "centre": "Ge2", "centre's_charge": 1.12, "centre's_neighbours": [{"atoms": "Ge2–H5", "group": "H, which leaves", "length_ang": 1.675, "bond_order": 0.54, "charge": 0.02}, {"atoms": "Ge2–F1", "group": "F", "length_ang": 1.923, "bond_order": 0.43, "charge": -0.68, "hydrogen_bonds_accepted": 0, "angle_from_the_leaving_atom": 88}, {"atoms": "Ge2–F3", "group": "F", "length_ang": 1.946, "bond_order": 0.4, "charge": -0.64, "hydrogen_bonds_accepted": 1, "angle_from_the_leaving_atom": 87}, {"atoms": "Ge2–Si4", "group": "SiH₃", "length_ang": 2.401, "bond_order": 0.91, "charge": 0.44, "angle_from_the_leaving_atom": 126}, {"atoms": "Ge2–O8", "group": "OH", "length_ang": 1.825, "bond_order": 0.72, "charge": -0.85, "hydrogen_bonds_accepted": 1, "angle_from_the_leaving_atom": 111}], "other_changing_bonds": [{"atoms": "H5–O7", "length_ang": 1.316, "bond_order": 0.34}, {"atoms": "O6–O7", "length_ang": 1.807, "bond_order": 0.6}]}, "the products' complex"], "barrier_at_25_C_kJ_per_mol": {"ωB97M-V": 144.5, "PBE0-D3(BJ)": 107.6, "r²SCAN-D4": 66.7, "LC-ωPBE-D3(BJ)": 167.0, "ωB97M-V in C-PCM": 147.0}}, "net_reaction": {"about": "That bond's reaction with the neutral reagent, between separate molecules in the continuum with no explicit water, each at 1 mol/L but for water, which is pure. The path's own products may differ from these, as by taking up water. Against eight measured equilibria, ωB97M-V's net reactions are 28 kJ/mol (109%) too favourable for the four in which HF replaces a borate's OH, and 6 (47%) off on average for the rest.", "smiles": "OO + [F][GeH]([F])[SiH3] >> O + [OH][Ge]([F])([F])[SiH3]", "free_energy_at_25_C_kJ_per_mol": {"ωB97M-V": -381.8, "PBE0-D3(BJ)": -377.0, "r²SCAN-D4": -381.1, "LC-ωPBE-D3(BJ)": -381.9, "CCSD(T)": -393.4, "ωB97M-V in C-PCM": -379.2}, "energy_without_thermal_terms_by_ωB97M-V_kJ_per_mol": -397.8}, "starts_in_the_search": 7019, "series": ["Ge–H, with F or SiH₃ on the centre, in which what changes is the number of SiH₃ groups on the centre", "Ge(SiH₃)–H, with H or F on the centre, in which what changes is the number of F groups on the centre", "Ge(SiH₃)F₂–H with each etchant"], "structures_ang": {"the separate cluster": ["F -2.261 0.226 0.529", "Ge -0.647 0.895 0.132", "F -0.197 1.539 1.743", "Si 0.812 -0.946 -0.356", "H -0.934 2.135 -0.721", "H 2.183 -0.404 -0.483", "H 0.347 -1.556 -1.623", "H 0.698 -1.888 0.780"], "the reactants' complex": ["F -1.743 3.122 0.587", "Ge -1.554 1.400 0.012", "F -3.270 1.225 -0.566", "Si -0.212 1.550 -1.946", "H -1.580 0.643 1.335", "O 0.958 -1.129 0.724", "O 0.493 -1.550 2.046", "O 2.860 -2.849 0.122", "O -1.204 -1.151 -0.738", "O 1.054 1.485 0.898", "H 0.320 2.931 -2.034", "H 0.893 0.571 -1.892", "H -1.086 1.277 -3.113", "H -0.295 -0.995 2.186", "H 2.408 -3.624 -0.242", "H 2.121 -2.205 0.353", "H -1.876 -1.658 -0.258", "H -0.358 -1.229 -0.180", "H 1.094 0.474 0.871", "H 0.978 1.712 1.837"], "held point 1": ["F 0.330 -0.494 -3.620", "Ge 0.071 -0.069 -1.886", "F -1.325 1.045 -2.122", "Si 1.983 1.242 -1.290", "H -0.531 -1.344 -1.296", "O -0.353 -0.060 1.110", "O 0.027 0.711 2.298", "O -2.631 1.148 0.471", "O 1.854 -1.486 0.796", "O -1.641 -2.168 2.062", "H 1.855 1.739 0.095", "H 1.996 2.371 -2.253", "H 3.183 0.396 -1.470", "H 0.583 1.417 1.925", "H -2.518 1.298 -0.481", "H -1.778 0.682 0.722", "H 1.629 -2.200 0.183", "H 0.998 -0.974 0.913", "H -1.164 -1.354 1.715", "H -2.568 -1.900 2.128"], "intermediate 1": ["F 2.179 -0.809 2.653", "Ge 0.499 -0.881 1.746", "F -1.323 -0.983 0.845", "Si 1.237 -2.355 0.025", "H -0.263 -1.042 3.066", "O 0.578 0.934 1.314", "O 1.696 1.151 0.414", "O 0.512 1.229 -1.996", "O -1.546 2.559 0.527", "O -1.955 0.347 -1.283", "H 0.828 -1.802 -1.288", "H 0.578 -3.672 0.221", "H 2.709 -2.541 0.051", "H 1.249 1.199 -0.480", "H -0.409 0.903 -1.825", "H 0.402 2.151 -2.273", "H -1.919 2.007 -0.185", "H -0.792 2.015 0.845", "H -2.509 -0.179 -1.878", "H -1.751 -0.233 -0.498"], "saddle 1": ["F -1.256 0.513 0.945", "Ge -0.241 1.625 -0.132", "F -1.223 3.039 0.475", "Si -0.974 1.004 -2.331", "H 1.176 2.515 -0.123", "O 1.387 1.079 0.572", "O 1.680 -0.520 1.271", "O 1.182 -2.121 -0.809", "O -1.528 -2.069 -0.153", "O -0.030 -0.391 3.375", "H -2.385 0.558 -2.259", "H -0.847 2.204 -3.192", "H -0.094 -0.081 -2.823", "H 2.624 -0.381 1.453", "H 1.320 -1.609 -1.619", "H 1.434 -1.506 -0.064", "H -0.588 -2.149 -0.438", "H -1.547 -1.211 0.309", "H -0.766 -0.026 2.856", "H 0.677 -0.473 2.686"], "the products' complex": ["F -0.898 -0.894 -0.567", "Ge 0.903 -0.262 -0.772", "F 2.653 0.502 -0.853", "Si 1.263 -1.898 -2.475", "H 2.065 -0.372 1.236", "O 1.150 -0.598 1.004", "O -0.551 0.753 2.750", "O 0.190 1.386 -1.097", "O -2.419 -1.103 1.680", "O -1.412 2.553 0.790", "H 2.632 -1.806 -3.037", "H 1.055 -3.238 -1.874", "H 0.263 -1.679 -3.549", "H -0.885 1.461 2.153", "H 0.913 2.012 -1.264", "H -0.873 2.127 0.077", "H -1.928 -1.093 0.829", "H 0.101 0.276 2.185", "H -1.888 -0.486 2.227", "H -2.332 2.357 0.557"], "saddle 2": ["F -1.268 1.695 2.561", "Ge -0.448 1.258 1.010", "F 0.154 3.033 0.819", "Si -1.910 1.336 -0.872", "H 0.941 0.687 1.282", "O 1.529 -1.076 -1.333", "O 0.913 0.204 -1.616", "O -1.110 -0.767 1.531", "O 3.534 -0.495 0.397", "O -0.243 -2.307 -0.206", "H -3.158 2.015 -0.431", "H -2.241 -0.025 -1.349", "H -1.286 2.134 -1.953", "H 3.122 -0.007 1.125", "H -2.071 -0.883 1.598", "H 0.699 -1.664 -0.800", "H 2.782 -0.698 -0.220", "H 0.653 0.115 -2.549", "H -0.757 -1.472 0.796", "H 0.163 -3.083 0.208"], "intermediate 2": ["F -2.092 1.147 0.056", "Ge -0.596 0.139 0.827", "F 0.962 -0.934 1.366", "Si -1.669 -0.341 2.906", "H 0.348 1.300 0.494", "O 0.973 -1.085 -2.462", "O 1.446 0.274 -2.355", "O -0.843 -1.098 -0.515", "O 2.954 -0.042 -0.153", "O -0.906 1.913 -2.330", "H -0.871 0.255 4.008", "H -3.049 0.203 2.952", "H -1.713 -1.814 3.084", "H 2.281 -0.426 0.462", "H -1.685 -0.905 -0.957", "H 0.276 -1.125 -1.744", "H 3.613 -0.742 -0.279", "H 2.056 0.224 -1.564", "H -1.391 1.692 -1.508", "H -0.094 1.366 -2.289"], "saddle 3": ["F -2.293 0.473 -1.285", "Ge -0.764 -0.560 -0.745", "F 0.858 -1.424 -0.106", "Si -1.849 -2.612 -1.360", "H -0.853 0.190 0.749", "O -0.282 2.314 2.964", "O -0.582 1.113 1.647", "O 0.287 0.381 -1.903", "O 1.460 2.052 0.102", "O 3.006 -0.143 0.827", "H -2.282 -2.489 -2.775", "H -0.936 -3.767 -1.199", "H -3.037 -2.774 -0.486", "H 2.134 1.403 0.414", "H -0.283 0.932 -2.464", "H -1.168 2.711 2.919", "H 1.132 1.642 -0.727", "H 0.166 1.520 1.116", "H 3.051 -0.281 1.785", "H 2.235 -0.681 0.527"]}, "run_times": ["search by a learned potential (OrbMol-v2) plus a model of solvation, 2 runs (12 to 20 atoms): 329 to 1,058 s each on 16 vCPUs (AMD EPYC).", "convergence of saddles, with the descents to their ends, by B3LYP-D4 in C-PCM water, in PySCF, 4 runs (20 atoms): 443 to 1,046 s each on 8 vCPUs (AMD EPYC).", "relaxation of the lowest candidates by B3LYP-D4 in C-PCM water, in PySCF, 4 runs (20 atoms): 223 to 376 s each on 8 vCPUs (AMD EPYC, Intel Xeon).", "vibrations by B3LYP-D4 in C-PCM water, in PySCF, 8 runs (20 atoms): 406 to 550 s each on 16 vCPUs (AMD EPYC, Intel Xeon).", "search by a learned potential (OrbMol-v2) plus a model of solvation, 4 runs (3 to 9 atoms): 10 to 177 s each on 4 vCPUs (AMD EPYC).", "relaxation of the lowest candidates by B3LYP-D4 in C-PCM water, in PySCF, 5 runs (3 to 12 atoms): 17 to 139 s each on 4 vCPUs (AMD EPYC).", "vibrations by B3LYP-D4 in C-PCM water, in PySCF, 5 runs (3 to 12 atoms): 7 to 170 s each on 4 vCPUs (AMD EPYC, Intel Xeon).", "def2-TZVPD single points in PySCF, in four functionals in SMD water, and in ωB97M-V also in C-PCM and a vacuum, 13 runs (3 to 20 atoms): 18 to 705 s each on 4 vCPUs (AMD EPYC, Intel Xeon)."]}